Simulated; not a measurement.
{"formula": "CaMg2Pd2As2", "space_group": "R-3m", "property": "plasma frequency and Fermi velocity", "method": {"name": "r²SCAN", "program": "The DFT code and BoltzTraP2 26.3.1", "known_error": "In our tests on 28 metals, its plasma frequencies missed the measured ones by 13% in the median and were mostly too high, most of all in the magnets Fe and FeSn, at 1.7 and 2.6 times the measured."}, "notes": ["BoltzTraP2 interpolated the bands from 169 irreducible k-points. The sums over the Fermi surface are at 300 K, without spin–orbit coupling. The plasma frequency is Drude's, unscreened. All electrons are taken to have one mean free path λ, which isn't calculated. Correlations that make electrons heavier are left out."], "structure": {"cell": {"a": 4.384, "c": 23.654}, "sites": [["Ca", "3a", 0, 0, 0], ["Mg", "6c", 0, 0, 0.1368], ["Pd", "6c", 0, 0, 0.4328], ["As", "6c", 0, 0, 0.2547]], "relaxed_in": "r²SCAN", "starting_structure": "a calculated one from the Alexandria database"}, "values": {"plasma_frequency_eV": 3.5, "rms_fermi_velocity_1e5_m_per_s": 6.55, "resistivity_times_mean_free_path_1e-16_ohm_m2": 27.0, "lowest_plasma_frequency_eV": 3.44, "highest_plasma_frequency_eV": 3.53, "resistivity_times_mean_free_path_along_best_axis_1e-16_ohm_m2": 25.7, "resistivity_times_mean_free_path_along_worst_axis_1e-16_ohm_m2": 30.1}, "ground_state": {"method": "r²SCAN", "program": "dft", "energy_above_hull_meV_per_atom": 115, "magnetic_order": "none"}, "notes_on_the_results": {"notes": ["The plasma frequency is 3.53 eV in the ab plane and 3.44 along c, with a root mean square of 3.50. On their own k-mesh, these sums have 0.20 states per eV and atom at the Fermi level.", "The resistivity times λ is 25.7 × 10⁻¹⁶ Ω m² in the ab plane and 30.1 along c, with a harmonic mean of 27.0."]}, "run_times": {"this_property": ["r²SCAN single point with band energies, 2 runs (7 atoms, 392 k-points): 17 s (bands at 66 k-points) and 30 s (bands at 169 k-points) on 4 vCPUs (Intel Xeon).", "r²SCAN single point with band energies (7 atoms, 392 k-points, bands at 320 k-points): 30 s on 16 vCPUs (Intel Xeon).", "BoltzTraP2, band interpolation and Boltzmann transport, 2 runs (7 atoms, 5 bands): 5 s (66 irreducible k-points) and 7 s (169 irreducible k-points) on 4 vCPUs (AMD EPYC).", "Together these used 12 vCPU-minutes."]}}